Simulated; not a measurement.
{"formula": "LiPaI4", "space_group": "C2/m", "property": "relaxed structure and formation energy", "method": {"name": "r²SCAN+rVV10", "program": "dft", "known_error": "On compounds of Pa to Cm in our tests, with or without rVV10, it missed over 50 measured formation enthalpies by 0.07 to 0.08 eV per atom and 147 volumes by 2.2% on average. Its competing phases and elements may have used any of our builds. Put on one zero, their energies agreed within 0.13 meV per atom in nine of ten, but about one magnetic run in fifty ended in another state."}, "notes": ["DFT took every step of the relaxation. No distortion of lower symmetry was looked for, except any that an order of spins or orbitals brings, so the crystal may be unstable against one.", "The values with spin–orbit coupling rest on a further run, with no atom moved and the spins started along c. All the others leave it out. With Pa to Cm we haven't tested the coupling's effect on the formation energy against measurement, and it can differ much between functionals and between programs.", "The hull is built from a list of measured and predicted phases of these elements, in the same method. Most of those were relaxed by a learned potential and then loosely by DFT, which in a few left the potential's cell as it was.", "In our tests the cohesive energies of Th to Cm missed by up to 1 eV per atom.", "A label such as I1 counts that element's sites, in the structure's order.", "The formation energy is relative to bcc Li, tetragonal Pa and solid I₂.", "Our list of phases has no other structure of this formula, so none was compared.", "Few compounds of Pa have been made, so a missing competing phase is likelier than usual.", "A partly filled 5f shell has several states in r²SCAN, and a calculation can end in one that is up to 0.1 eV per atom above the lowest, with another gap and another ranking of the magnetic orders.", "The moments on protactinium are the spins alone, without the orbital moment, which opposes the spin and is usually as large or larger. The real moments on protactinium, and their order, may be quite different, or they may vanish.", "Protactinium has no stable isotope, so this crystal is radioactive.", "With spin–orbit coupling a gap in r²SCAN+rVV10 is usually too narrow, so it needn't be nearer the real one than the gap without.", "r²SCAN+rVV10 can choose the wrong magnetic order, or give one to a crystal that really has none."], "caution": "Some of these results are doubtful; see the notes after them.", "structure": {"cell": {"a": 16.333, "b": 4.14, "c": 7.6, "beta": 119.4}, "sites": [["Li", "2a", 0, 0, 0], ["Pa", "2d", 0, 0.5, 0.5], ["I", "4i", 0.1345, 0, 0.464], ["I", "4i", 0.3796, 0, 0.0362]], "relaxed_in": "r²SCAN+rVV10", "before_relaxation": {"source": "a calculated one from the Alexandria database", "space_group": "C2/m", "cell": {"a": 16.977, "b": 4.127, "c": 7.738, "beta": 106.87}, "sites": [["Li", "2a", 0, 0, 0], ["Pa", "2d", 0, 0.5, 0.5], ["I", "4i", 0.1201, 0, 0.4046], ["I", "4i", 0.397, 0, 0.0993]]}}, "values": {"formation_energy_eV_per_atom": -1.162, "energy_above_hull_meV_per_atom": 38, "cohesive_energy_eV_per_atom": 3.55, "band_gap_eV": 0.53, "gap_is_direct": false, "least_direct_gap_eV": 0.54, "density_g_per_cm3": 5.53, "volume_Å3_per_atom": 37.31, "magnetic_order": "ferromagnetic", "kind_of_order_is_decided_in_this_method": false, "net_moment_μB_per_formula_unit": 2.0, "formation_energy_with_spin_orbit_eV_per_atom": -1.138, "band_gap_with_spin_orbit_eV": 0.37, "dimensions_of_bonding": 2, "is_polar": false, "nearest_neighbours_Å": {"Li–I": 2.96, "Pa–I": 3.08}, "neighbours": {"Li": "6 I (4 at 2.96 and 2 at 3.11 Å) [LiI₆ octahedron]", "Pa": "6 I (2 at 3.08 and 4 at 3.13 Å) [PaI₆ octahedron, angles 83 to 97°]", "I1": "1 Li at 3.11 Å and 2 Pa at 3.13 Å", "I2": "2 Li at 2.96 Å and 1 Pa at 3.08 Å"}, "lowest_mixture_of_other_formulas": [{"formula": "PaI3", "space_group": "Cmcm", "share_of_atoms": 0.667, "formation_energy_eV_per_atom": -1.118, "structure_is_by_analogy": true}, {"formula": "LiI", "space_group": "Fm-3m", "share_of_atoms": 0.333, "formation_energy_eV_per_atom": -1.365, "structure_is_from": "the Materials Project"}], "energy_above_that_mixture_meV_per_atom": 38}, "notes_on_the_results": {"notes": ["The crystal's relaxation moved far from the starting structure.", "Through its 6 I, Li shares edges with 2 Li and 4 Pa. Through its 6 I, Pa shares edges with 4 Li and 2 Pa.", "The strongest bonds, judged by their lengths, form layers, and the shortest contact between those is I–I at 4.10 Å.", "Started from a learned potential's guess instead, DFT relaxes the crystal into another form, which isn't clearly lower.", "The magnetic order is undecided, since the lowest states are too close to rank with confidence.", "The gap depends on the order: in r²SCAN+rVV10 and on the same k-points, another state, with opposed spins and no net moment, has a gap that is 0.14 eV wider.", "The band gap is indirect, from the zone-boundary point k = (0.5, 0.5, 0) to the zone-boundary point k = (0.5, 0.5, −0.5). Both edges of the gap belong to the majority spin. The least direct gap within one spin lies at the zone-boundary point k = (0.5, 0.5, −0.5). r²SCAN puts the filled 5f levels of protactinium too high and the empty ones too low, so the real gap may be much wider than r²SCAN's, as it was by 1.5 to 2 eV in our tests of three dioxides. Here k is in the reciprocal axes of the conventional cell.", "Spin–orbit coupling changes the gap by at most a third, and on average narrows the direct gaps by under a third of the least one, so the bands are taken not to be inverted by it."]}, "run_times": {"relaxation_and_ground_state": ["The learned potential PET-MAD, first guess at the structure, which DFT may not use (6 atoms): 14 s on 4 vCPUs (AMD EPYC).", "r²SCAN+rVV10 single point, 15 runs (6 atoms): from 8 s (80 k-points, light settings) to 49 s (120 k-points, spin-polarised, light settings) on 4 vCPUs (Intel Xeon), summing to 7.5 min.", "r²SCAN+rVV10 single point, 24 runs (spin-polarised): from 8 s (12 atoms, 49 k-points, light settings) to 70 s (24 atoms, 48 k-points, light settings) on 16 vCPUs (Intel Xeon), summing to 7.7 min.", "r²SCAN+rVV10 relaxation, 9 runs (spin-polarised): from 11 s (6 atoms, 48 k-points, 2 steps) to 28 s (6 atoms, 240 k-points, 2 steps) on 16 vCPUs (Intel Xeon), summing to 3.2 min.", "r²SCAN+rVV10 single point with band energies, 2 runs (6 atoms, 240 k-points, spin-polarised): 25 s (bands at 33 k-points) and 39 s (bands at 148 k-points) on 16 vCPUs (Intel Xeon).", "r²SCAN+rVV10 single point with band energies (6 atoms, 60 k-points, bands at 16 k-points, spin-polarised): 59 s on 4 vCPUs (Intel Xeon).", "r²SCAN+rVV10+SOC single point with band energies, 2 runs (6 atoms, 60 k-points): 18 s (bands at 16 k-points) and 24 s (with a search for the band edges over many further k-points) on 16 vCPUs (Intel Xeon).", "Together these used 4.0 vCPU-hours."]}}